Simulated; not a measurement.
{"formula": "CuGaSe2", "space_group": "I-42d", "property": "sound speeds, the Debye temperature, and rough estimates of the thermal conductivity", "method": {"name": "Christoffel's equation for sound, starting from the crystal as relaxed in LDA", "program": "dft", "run_in": "LDA", "by_quantity": ["Debye temperature, longitudinal speed of sound, transverse speed of sound: LDA, from the elastic constants"], "in_general": "The elastic constants, from strained cells in the ground state's own method, give the speeds and the Debye temperature. Cahill's model gives the conductivity of a glass, and Slack's formula a rough one for the crystal, with no scattering calculated and the anharmonicity guessed from Poisson's ratio. In our test on 51 measured crystals, with r²SCAN's elastic constants, Slack's was typically off by a factor of 2.6, either way. The ground state's own program gives the stresses. Our own scripts fit the elastic constants to them, and apply the published formulas."}, "structure": {"cell": {"a": 5.508, "c": 10.959}, "sites": [["Cu", "4a", 0, 0, 0], ["Ga", "4b", 0, 0, 0.5], ["Se", "8d", 0.2409, 0.25, 0.125]], "relaxed_in": "LDA", "starting_structure": "a measured one from the Crystallography Open Database"}, "values": {"longitudinal_sound_speed_of_a_polycrystal_in_km/s": 4.59, "shear_sound_speed_of_a_polycrystal_in_km/s": 2.4, "Debye_mean_of_the_sound_speeds_in_km/s": 2.65, "highest_sound_speed_in_any_direction_in_km/s": 4.89, "lowest_sound_speed_in_any_direction_in_km/s": 1.89, "acoustic_impedance_of_a_polycrystal_in_MRayl": 26.7, "Debye_temperature_from_the_elastic_constants_in_K": 287, "least_lattice_thermal_conductivity_at_300_K_by_Cahill's_model_in_W/(m_K)": 0.64, "lattice_thermal_conductivity_at_300_K_by_Slack's_formula_in_W/(m_K)": 3.6}, "notes_on_the_results": {"notes": ["Sound, from the elastic constants by the DFT code's LDA: in a polycrystal 4.59 km/s lengthwise and 2.40 in shear, from a bulk modulus of 77.9 GPa, a shear modulus of 33.4 GPa and a density of 5.82 g/cm³. Its acoustic impedance is 26.7 MRayl.", "The three waves' speeds in km/s are 4.27, 2.82 and 2.80 along a; 4.25, 2.80 and 2.80 along c. Over all directions they range from 1.89 to 4.89.", "Debye temperature: 287 K, from a mean speed of 2.65 km/s, which is over the single crystal's directions and weights the slowest waves most.", "Cahill's model gives 0.64 W/(m K) at 300 K for the conductivity that its lattice would have as a glass, which is roughly the least that it could have.", "Slack's formula gives 3.6 W/(m K) at 300 K, for 8 atoms in the primitive cell and a Grüneisen parameter of 1.85, which is only guessed from Poisson's ratio, 0.31. No scattering of phonons was calculated."]}, "run_times": {"this_calculation": ["LDA relaxation in a fixed cell for the elastic constants, 4 runs (8 atoms, 12×12×12 k-mesh, 5 steps): 79 s to 4.6 min each on 16 vCPUs (Intel Xeon), summing to 12 min."]}}